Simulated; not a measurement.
{"formula": "YTiO3", "space_group": "Pnma", "property": "the optical frequencies, with the atoms that move in each", "method": {"name": "lattice dynamics at Γ, starting from the crystal as relaxed in PBE+D3", "program": "our DFT code", "run_in": "PBE+D3", "as_run": ["Our DFT code calculated the vibrations at Γ by perturbation theory in PBE+D3, for the relaxed crystal, in its magnetic order."], "in_general": "The harmonic frequencies at the zone centre of the primitive cell are calculated in the ground state's own method and magnetic order, for a metal or an insulator. They leave out the longitudinal shift, anharmonicity and the rest of the zone, so they can't show that a crystal is stable. Against 15 or more crystals' measurements, r²SCAN's and HSE06's highest frequency was typically 2 or 3% off, more if soft. Our DFT code gives the force constants, or VASP the forces on displaced atoms, from which our own scripts take them. The scripts impose the crystal's symmetry and the acoustic sum rule, and find the modes.", "caveats": ["The ground state's runs didn't search the filling of the open d or f shell, so a state of lower energy, perhaps with a gap, may have been missed."]}, "notes": ["Our DFT code calculated the vibrations at Γ by perturbation theory in PBE+D3, for the relaxed crystal, in its magnetic order."], "structure": {"cell": {"a": 5.678, "b": 7.612, "c": 5.289}, "sites": [["Y", "4c", 0.0728, 0.25, 0.4773], ["Ti", "4a", 0, 0, 0], ["O", "4c", 0.4546, 0.25, 0.6219], ["O", "8d", 0.197, 0.5576, 0.689]], "relaxed_in": "PBE+D3", "starting_structure": "a measured one from the Crystallography Open Database"}, "values": {"lowest_optical_vibration_at_Γ_in_cm⁻¹": 93, "highest_vibration_at_Γ_without_the_longitudinal_shift_in_cm⁻¹": 532}, "notes_on_the_results": {"notes": ["Optical vibrations at Γ in cm⁻¹, each with the element that has the largest share of its kinetic energy: 93 (67% Y), 131 (92% Y), 132 (75% Y), 140 (92% Y), 146 (73% Y), 146 (70% Y), 155 (93% Y), 165 (82% Y), 167 (51% O), 168 (41% Ti), 187 (73% Ti), 192 (44% Y), 204 (97% Y), 222 (38% Y), 224 (86% Ti), 240 (69% Ti), 255 (78% O), 266 (80% O), 271 (61% O), 280 (89% O), 284 (51% Ti), 297 (76% Ti), 304 (97% O), 310 (94% O), 310 (99% O), 314 (63% O), 321 (54% Ti), 327 (69% Ti), 333 (94% O), 336 (94% O), 339 (66% O), 344 (66% Ti), 349 (75% Ti), 353 (55% O), 356 (73% O), 385 (84% O), 398 (74% Ti), 399 (99% O), 419 (100% O), 421 (90% O), 421 (97% O), 450 (100% O), 457 (100% O), 464 (99% O), 466 (89% O), 478 (100% O), 482 (89% O), 484 (100% O), 487 (97% O), 491 (82% O), 506 (92% O), 509 (99% O), 511 (94% O), 511 (85% O), 519 (92% O), 519 (100% O), 532 (99% O).", "Each element's frequency in cm⁻¹, if one of its atoms moved in every primitive cell, all in step, with the other atoms held, as a root mean square over sites and directions: Y 183, Ti 299 and O 400. The root mean square of all the frequencies at Γ, with the three acoustic ones as zero, is 347 cm⁻¹."]}, "run_times": {"this_calculation": ["Our DFT code, PBE+D3 DFPT Γ-point phonons with their ground state (20 atoms, 420 k-points, spin-polarised): 50 min on 16 vCPUs (AMD EPYC)."]}}